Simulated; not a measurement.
{"formula": "TiVO3", "space_group": "R-3", "property": "Raman spectrum", "method": {"name": "harmonic modes at Γ, from force constants by displacements in r²SCAN+U, and Raman tensors by perturbation theory in PBEsol, with Placzek's formula for a powder's areas at 532 nm and 300 K, off resonance", "program": "The DFT code, with our own scripts for the modes, their symmetries and their areas", "known_error": "In our tests on 11 magnets with a gap, ten of them with a U, half of 62 measured Raman lines were met within 1.2%, and nine in ten within 3.8%."}, "notes": ["Strongest means of largest area. Widths aren't calculated, and a narrow line may stand taller.", "At third order the DFT code takes a magnet only in a GGA without a U, whose gap is usually far too narrow, and the response may then be several times too large. So the lines' areas, the permittivity and any longitudinal frequency are unsettled, and nothing that rests on them counts as a value.", "Only a few kinds of bond are examined in naming a mode's motion, so it may also stretch others.", "Scattering by magnons is left out.", "The remaining notes are on the crystal's structure and ground state.", "In our tests on oxides, the gap in r²SCAN with a U missed measured ones by 0.5 eV on average, and was about as often too wide as too narrow.", "r²SCAN+U can choose the wrong magnetic order, or give one to a crystal that really has none."], "caution": "Some of these results are doubtful; see the notes after them.", "values": {"lines_allowed_by_symmetry": 10, "strongest_line_cm-1": null, "strongest_line_percent_of_area": null, "strongest_line_efficiency_1e-9_per_cm_per_sr": null, "total_efficiency_1e-9_per_cm_per_sr": null, "lines": [{"frequency_cm-1": 210, "symmetry": "Ag", "area_percent_of_strongest": null, "kinetic_energy_and_motion": "Ti 91%"}, {"frequency_cm-1": 240, "symmetry": "Eg", "area_percent_of_strongest": null, "kinetic_energy_and_motion": "V 71%, O 20%"}, {"frequency_cm-1": 245, "symmetry": "Ag", "area_percent_of_strongest": null, "kinetic_energy_and_motion": "V 81%"}, {"frequency_cm-1": 297, "symmetry": "Eg", "area_percent_of_strongest": null, "kinetic_energy_and_motion": "O 76%, Ti 15%"}, {"frequency_cm-1": 357, "symmetry": "Eg", "area_percent_of_strongest": null, "kinetic_energy_and_motion": "Ti 49%, O 34%, V 16%"}, {"frequency_cm-1": 380, "symmetry": "Ag", "area_percent_of_strongest": null, "kinetic_energy_and_motion": "O 93%"}, {"frequency_cm-1": 462, "symmetry": "Ag", "area_percent_of_strongest": null, "kinetic_energy_and_motion": "O 95%; stretches Ti–O"}, {"frequency_cm-1": 464, "symmetry": "Eg", "area_percent_of_strongest": null, "kinetic_energy_and_motion": "O 80%, Ti 16%"}, {"frequency_cm-1": 602, "symmetry": "Eg", "area_percent_of_strongest": null, "kinetic_energy_and_motion": "O 89%; stretches Ti–O"}, {"frequency_cm-1": 624, "symmetry": "Ag", "area_percent_of_strongest": null, "kinetic_energy_and_motion": "O 99%; stretches Ti–O"}], "optical_modes_by_where_symmetry_allows_them": {"Raman": "5Ag + 5Eg", "infrared": "4Au + 4Eu"}, "mean_electronic_permittivity_in_PBEsol": null}, "structure": {"cell": {"a": 5.081, "c": 14.081}, "sites": [["Ti", "6c", 0, 0, 0.1466], ["V", "6c", 0, 0, 0.3465], ["O", "18f", 0.0177, 0.3162, 0.7542]], "relaxed_in": "r²SCAN+U (U = 1.4 eV on Ti and 1 eV on V)", "starting_structure": "a calculated one from the Materials Project"}, "ground_state": {"method": "r²SCAN+U", "program": "dft", "energy_above_hull_meV_per_atom": 0, "magnetic_order": "antiferromagnetic"}, "notes_on_the_results": {"notes": ["By the unsettled areas, the line of largest area, at 624 cm⁻¹ and of symmetry Ag, has an efficiency of 634718 × 10⁻⁹ per cm and steradian, and 71% of the area of all the lines. Together, they have 898532 × 10⁻⁹ per cm and steradian.", "In the vibration at 624 cm⁻¹, with the largest move of an atom taken as 0.1 Å, the first-order changes of length include +0.02 to +0.10 Å for Ti–O (1.89 to 2.10 Å long, and changing most at 1.89) and −0.07 Å for V–O (2.11 Å long).", "With a least direct gap of only 0.51 eV in PBEsol, the Raman strengths are rough, and in our test a gap of 1.2 eV gave ZnO the wrong strongest line. They grow fast as a gap narrows, so any error in the gap shows in them, and a laser of 2.33 eV that is near the real gap, or above it, gives other strengths, by resonance.", "A separate calculation of its harmonic spectrum, by frozen waves, found no imaginary mode at its own wavevectors."]}, "run_times": {"this_property": ["r²SCAN+U finite-difference Γ-point phonons with their ground state (20 atoms, 108 k-points, spin-polarised): 3.4 min on 16 vCPUs (AMD EPYC).", "PBEsol single point, 2 runs (20 atoms, 49 k-points, spin-polarised): 6 to 9 s each on 4 vCPUs (AMD EPYC).", "PBEsol single point (20 atoms, 242 k-points, spin-polarised): 9 s on 16 vCPUs (AMD EPYC).", "PBEsol DFPT Raman tensors and χ⁽²⁾ with their ground state (20 atoms, 5×5×5 k-mesh, 384-point k-mesh for the field's response in a reduced basis, spin-polarised): 2.0 h on 32 vCPUs (AMD EPYC).", "PBEsol single point with band energies, 2 runs (20 atoms, 242 k-points, spin-polarised): 8 s (bands at 22 k-points) and 16 s (bands at 119 k-points) on 16 vCPUs (AMD EPYC).", "Together these used 65 vCPU-hours."]}}